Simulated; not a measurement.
{"material": "amorphous SiO₂/largely crystalline HfO₂ with an oxide layer of 50% Ta and 50% Zr, at 10.9×10¹⁴ cations/cm²", "family": "thinner and thicker dipole layers between amorphous silica and largely crystalline hafnia", "design": {"dopant": "Ta", "codopant": "Zr", "share": 50, "cations": 12}, "added_cations_1e14_per_cm2": {"Ta": 5.44, "Zr": 5.44}, "method": "Learned potentials made this structure. NEP89 quenched the two films, and PET-MAD relaxed them, and then, with every mass set to 25 u, melted the middle of the stack at 5000 K, held it at 3200 K for 4.5 ps, cooled it to 1400 K in 9 ps and then to 100 K, and relaxed it. r²SCAN at 500 eV (PAW, Γ point, dipole correction) then relaxed it for up to 12 steps, towards 0.12 eV/Å. Atoms tagged 0 stayed where the potentials put them, and those tagged 2 moved as one body. The undoped stacks' and crystalline oxides' values were calculated beforehand in the DFT code, with the same PAW files. A threshold shift is the vacuum step of a blank, which is the same stack with a layer of HfO₂, less this stack's. The blank's layer has as many cations as this one. What HSE06 adds to the blank is taken from a blank with eight. No cell was tested for whether bonds still join the silica to the hafnia.", "check_against_measurements": "At this dose the method failed its check. With La, Al and Y, mean shifts from the blank were 0.37 V off, where predicting no shift gives 0.29, though the three came out in the measured order. From the stack with no layer, which wasn't the check's zero, they were 0.20 V off. The measured values were interpolated or scaled from other doses, and the other elements and quantities are unchecked at this one. Measured with Ta alone, in other stacks: about +0.1 V from a cap of unknown dose (Sato et al., VLSI Symposium 2008). No measured shift was compared for Zr.", "limits": "There is no silicon channel, gate metal or fixed charge, and the layer was put at the interface by hand. The potentials have no explicit long-range electrostatics. PET-MAD's energies favour large dipoles more than r²SCAN's do, so it probably exaggerates differences between layers. The slab's free faces can set its gap. The melt's height is fixed by an assumed volume for each oxide, which the added thickness mostly repeats.", "note": "This is one small glass. Its step scatters from glass to glass by 0.6 to 1.2 V, depending on the layer, so only the mean of many is a prediction. A state's shares are as the DFT code divides it among the atoms, and another division would give other shares.", "zero_of_the_shifts": "The blank only adds HfO₂ to HfO₂, which should shift nothing, yet its vacuum step lies 0.41 ± 0.05 V from that of the stack with no layer, for an unknown cause. So the zero of these shifts is unsure by about that much, and those from the blank were mostly more negative than the measured ones. This layer's mean shift is negative from the blank and positive from the stack with no layer, so the calculation doesn't show which way it moves a threshold.", "threshold_shift_of_all_cells_V": {"mean": -0.177, "standard_error": 0.065, "cells": 128, "mean_from_the_stack_with_no_layer": 0.232}, "r2SCAN": {"vacuum_step_hafnia_less_silica_eV": -1.78, "slab_gap_eV": 4.022, "highest_filled_state_shares": {"O": 0.95, "Si": 0.0, "Hf": 0.02, "Ta": 0.02, "Zr": 0.01}, "lowest_empty_state_shares": {"O": 0.37, "Si": 0.0, "Hf": 0.16, "Ta": 0.45, "Zr": 0.01}, "threshold_shift_V": 0.634, "largest_force_left_eV_per_angstrom": 0.09, "dopants": {"Ta": {"effective_coordination_number": 4.91, "oxygen_bond_angstrom": 1.918, "share_of_its_oxygens_on_Si": 0.08, "share_of_its_oxygens_on_Hf": 0.58}, "Zr": {"effective_coordination_number": 4.75, "oxygen_bond_angstrom": 2.069, "share_of_its_oxygens_on_Si": 0.28, "share_of_its_oxygens_on_Hf": 0.36}}, "Si_O_Si_bridges": 44, "oxygens_on_one_Si": 8, "O_O_bonds": 0}, "structure_from_the_learned_potentials": {"cell_angstrom": [10.5, 10.5, 31.0], "elements": "O Si Si O O Si Si O O Si O O Si O O O O O Si O O O O O O O O O Si O O Si O O O Si Si O O O Si O O O Si O O Si O O Si Si Si O Si O O O O Si O O Si Si Si O Si Si O O O O O O Hf O Hf Hf O O O O Hf Hf O Hf O O O O O O Hf Hf O O Hf Hf O O Hf O O Hf Hf O O O O Hf Hf O O Hf O O Hf O O O O O Hf O O Hf O Hf O Hf O O O O Hf O O O Hf O O O O Hf Ta Ta Zr O Zr O Ta O Zr O O O Zr O O O O O O Ta O O O Zr Zr O O O O O Ta O O O Ta O O O O", "tags": "011101000001011010001111010101010000000011110111101000111001010111011001112211222121221112221211221122122221111211211122121212111222221211221121111111111111111111111111111111111111111", "positions_angstrom": [[0.079, 10.281, 7.71], [7.976, 3.033, 11.729], [7.032, 5.729, 10.787], [0.804, 3.564, 9.874], [1.404, 2.57, 7.507], [6.838, 3.383, 9.154], [5.028, 10.358, 7.075], [2.867, 2.865, 5.396], [10.083, 4.404, 7.73], [9.795, 4.608, 6.119], [2.537, 8.238, 8.479], [8.066, 2.807, 10.083], [1.362, 2.436, 5.885], [9.136, 9.084, 11.667], [4.786, 0.547, 11.083], [9.0, 10.304, 5.551], [8.041, 6.978, 10.572], [5.268, 10.115, 8.654], [1.043, 3.939, 8.306], [8.203, 4.44, 5.767], [5.701, 6.394, 11.412], [3.774, 10.45, 13.594], [1.611, 2.295, 12.463], [8.612, 9.125, 9.107], [4.459, 1.349, 6.771], [9.402, 2.775, 15.211], [0.972, 0.906, 5.495], [4.386, 8.394, 10.321], [0.024, 10.211, 6.073], [0.738, 4.395, 14.14], [4.045, 9.175, 6.542], [4.475, 2.194, 10.978], [6.815, 3.069, 7.551], [0.403, 8.743, 5.552], [2.076, 5.134, 7.912], [9.358, 0.05, 8.763], [3.682, 5.298, 8.133], [0.218, 3.483, 5.358], [10.279, 6.094, 5.669], [7.656, 1.917, 5.432], [4.306, 6.852, 10.79], [0.791, 8.992, 10.154], [7.46, 4.588, 11.827], [3.047, 2.538, 10.3], [0.621, 7.326, 6.292], [3.926, 5.684, 9.698], [9.404, 3.093, 12.532], [5.263, 9.732, 10.206], [6.689, 9.344, 10.841], [2.228, 7.192, 6.081], [10.456, 9.906, 11.198], [4.264, 2.882, 6.242], [7.805, 0.562, 6.296], [8.265, 0.832, 7.842], [9.726, 3.76, 13.985], [5.523, 2.792, 9.912], [6.809, 5.009, 9.336], [6.435, 10.212, 6.292], [4.238, 3.925, 7.5], [1.722, 6.227, 11.675], [4.31, 6.599, 7.38], [1.178, 6.503, 10.175], [3.308, 7.849, 7.09], [1.776, 3.156, 11.104], [1.133, 7.79, 9.159], [9.922, 0.619, 10.18], [7.058, 3.302, 5.98], [8.09, 8.591, 10.549], [2.074, 4.624, 11.849], [5.545, 3.432, 5.363], [0.199, 7.421, 7.876], [6.966, 7.16, 15.721], [1.808, 3.782, 21.756], [2.147, 2.062, 15.182], [4.268, 3.81, 24.116], [0.386, 3.813, 25.591], [8.662, 7.617, 19.915], [5.737, 5.633, 21.549], [5.684, 5.565, 23.633], [3.154, 5.56, 23.828], [2.828, 0.309, 25.639], [1.578, 5.24, 19.696], [6.932, 2.06, 25.216], [3.207, 3.815, 20.272], [8.405, 5.561, 23.828], [6.933, 9.059, 25.217], [0.713, 0.657, 17.578], [1.856, 0.349, 21.586], [7.323, 9.362, 20.0], [8.077, 7.309, 25.64], [5.637, 3.813, 25.588], [5.681, 2.063, 23.631], [8.32, 3.216, 16.85], [1.683, 9.058, 25.218], [5.235, 1.517, 15.338], [4.531, 3.84, 22.01], [1.683, 5.559, 25.219], [4.269, 7.311, 24.118], [8.99, 5.371, 16.864], [9.754, 9.451, 20.056], [1.682, 2.06, 25.216], [0.387, 0.313, 25.59], [9.813, 0.299, 22.083], [9.52, 3.81, 24.116], [9.519, 7.312, 24.117], [0.386, 7.315, 25.593], [0.432, 2.064, 23.633], [4.107, 0.583, 18.127], [1.812, 7.268, 21.421], [0.162, 5.696, 17.906], [0.499, 5.535, 21.428], [3.155, 9.059, 23.828], [4.399, 2.128, 20.201], [0.733, 9.088, 21.423], [8.078, 0.309, 25.639], [6.994, 3.994, 21.381], [0.699, 2.056, 21.521], [9.768, 3.822, 21.902], [2.827, 7.307, 25.641], [3.154, 2.062, 23.827], [9.82, 7.382, 21.833], [8.404, 9.061, 23.828], [3.384, 0.246, 20.071], [2.829, 3.81, 25.642], [0.483, 6.928, 16.028], [9.518, 0.311, 24.115], [4.593, 0.233, 21.845], [8.536, 3.64, 20.073], [1.986, 9.172, 19.663], [4.268, 0.311, 24.116], [5.636, 0.315, 25.589], [0.434, 5.565, 23.634], [8.405, 2.062, 23.826], [5.636, 7.314, 25.592], [5.874, 8.973, 21.491], [0.433, 9.064, 23.632], [4.569, 7.351, 22.016], [6.212, 9.576, 16.653], [6.933, 5.559, 25.218], [5.683, 9.064, 23.634], [7.122, 0.296, 22.057], [9.676, 1.857, 20.19], [8.079, 3.809, 25.641], [5.859, 2.122, 21.541], [6.984, 5.799, 17.106], [3.336, 5.195, 17.025], [0.378, 9.241, 17.128], [1.879, 2.152, 19.685], [2.568, 3.537, 13.955], [5.094, 5.774, 17.388], [7.62, 8.879, 15.405], [0.799, 10.264, 12.477], [3.107, 7.356, 19.86], [9.039, 8.044, 14.285], [4.308, 5.588, 20.081], [7.046, 7.156, 21.28], [1.929, 0.304, 14.026], [9.005, 9.507, 16.528], [8.952, 5.217, 14.092], [3.161, 6.901, 11.923], [2.615, 6.761, 17.898], [7.426, 4.245, 18.545], [3.494, 4.868, 15.174], [5.599, 0.767, 16.998], [3.37, 3.621, 18.104], [1.423, 4.486, 16.852], [4.383, 2.63, 12.557], [5.558, 0.894, 13.442], [1.346, 2.517, 17.719], [10.048, 3.408, 18.204], [6.874, 9.959, 14.071], [7.455, 7.008, 18.498], [4.491, 8.938, 19.973], [9.49, 5.561, 19.925], [10.182, 6.614, 14.386], [7.271, 1.829, 20.079], [0.74, 6.803, 12.817], [10.294, 7.618, 18.465], [8.413, 0.348, 20.665], [7.194, 1.617, 17.414], [7.019, 1.955, 12.437], [6.881, 4.205, 16.003], [1.352, 9.542, 15.427]]}, "structure_after_r2SCAN": {"cell_angstrom": [10.5, 10.5, 31.0], "elements": "O Si Si O O Si Si O O Si O O Si O O O O O Si O O O O O O O O O Si O O Si O O O Si Si O O O Si O O O Si O O Si O O Si Si Si O Si O O O O Si O O Si Si Si O Si Si O O O O O O Hf O Hf Hf O O O O Hf Hf O Hf O O O O O O Hf Hf O O Hf Hf O O Hf O O Hf Hf O O O O Hf Hf O O Hf O O Hf O O O O O Hf O O Hf O Hf O Hf O O O O Hf O O O Hf O O O O Hf Ta Ta Zr O Zr O Ta O Zr O O O Zr O O O O O O Ta O O O Zr Zr O O O O O Ta O O O Ta O O O O", "tags": "011101000001011010001111010101010000000011110111101000111001010111011001112211222121221112221211221122122221111211211122121212111222221211221121111111111111111111111111111111111111111", "positions_angstrom": [[0.079, 10.281, 7.71], [8.101, 2.992, 11.565], [7.081, 5.713, 10.77], [0.802, 3.531, 9.859], [1.404, 2.57, 7.507], [6.86, 3.414, 9.116], [5.028, 10.358, 7.075], [2.867, 2.865, 5.396], [10.083, 4.404, 7.73], [9.795, 4.608, 6.119], [2.537, 8.238, 8.479], [8.125, 2.791, 9.932], [1.362, 2.436, 5.885], [9.148, 9.106, 11.673], [4.823, 0.54, 11.024], [9.0, 10.304, 5.551], [8.063, 6.983, 10.576], [5.268, 10.115, 8.654], [1.043, 3.939, 8.306], [8.203, 4.44, 5.767], [5.739, 6.333, 11.424], [3.911, 10.418, 13.475], [1.736, 2.223, 12.395], [8.605, 9.132, 9.114], [4.459, 1.349, 6.771], [9.597, 2.619, 14.883], [0.972, 0.906, 5.495], [4.429, 8.343, 10.302], [0.024, 10.211, 6.073], [0.922, 4.252, 13.985], [4.045, 9.175, 6.542], [4.496, 2.178, 10.875], [6.815, 3.069, 7.551], [0.403, 8.743, 5.552], [2.076, 5.134, 7.912], [9.358, 0.05, 8.763], [3.682, 5.298, 8.133], [0.218, 3.483, 5.358], [10.279, 6.094, 5.669], [7.656, 1.917, 5.432], [4.35, 6.805, 10.795], [0.789, 8.964, 10.155], [7.548, 4.523, 11.729], [3.064, 2.471, 10.19], [0.621, 7.326, 6.292], [3.961, 5.652, 9.693], [9.593, 2.965, 12.23], [5.281, 9.692, 10.184], [6.697, 9.339, 10.863], [2.228, 7.192, 6.081], [10.481, 9.899, 11.199], [4.264, 2.882, 6.242], [7.805, 0.562, 6.296], [8.265, 0.832, 7.842], [9.936, 3.641, 13.678], [5.557, 2.802, 9.862], [6.834, 5.035, 9.302], [6.435, 10.212, 6.292], [4.238, 3.925, 7.5], [1.76, 6.173, 11.653], [4.31, 6.599, 7.38], [1.211, 6.474, 10.157], [3.308, 7.849, 7.09], [1.818, 3.093, 11.034], [1.139, 7.771, 9.158], [9.946, 0.61, 10.177], [7.058, 3.302, 5.98], [8.109, 8.593, 10.562], [2.186, 4.565, 11.74], [5.545, 3.432, 5.363], [0.199, 7.421, 7.876], [6.939, 7.207, 15.341], [1.997, 3.949, 21.306], [2.357, 2.115, 15.131], [4.477, 3.98, 23.658], [0.595, 3.983, 25.132], [8.814, 7.765, 19.456], [5.911, 5.795, 21.103], [5.892, 5.735, 23.175], [3.363, 5.73, 23.37], [3.037, 0.478, 25.18], [1.776, 5.41, 19.256], [7.141, 2.229, 24.758], [3.399, 3.973, 19.818], [8.614, 5.73, 23.37], [7.142, 9.228, 24.758], [0.716, 0.86, 17.277], [2.021, 0.481, 21.151], [7.487, 9.51, 19.558], [8.286, 7.478, 25.182], [5.846, 3.983, 25.13], [5.89, 2.233, 23.172], [8.517, 3.191, 16.454], [1.892, 9.227, 24.76], [5.412, 1.592, 15.047], [4.726, 3.999, 21.555], [1.891, 5.729, 24.76], [4.478, 7.48, 23.659], [9.262, 5.561, 16.194], [9.926, 9.647, 19.517], [1.891, 2.229, 24.758], [0.596, 0.482, 25.131], [9.984, 0.425, 21.609], [9.729, 3.98, 23.658], [9.728, 7.481, 23.658], [0.595, 7.484, 25.134], [0.641, 2.234, 23.174], [4.182, 0.746, 17.711], [1.986, 7.461, 20.957], [0.305, 5.779, 17.524], [0.697, 5.714, 20.976], [3.364, 9.229, 23.37], [4.606, 2.282, 19.757], [0.881, 9.241, 20.93], [8.287, 0.478, 25.181], [7.175, 4.176, 20.9], [0.897, 2.223, 21.069], [9.97, 3.969, 21.465], [3.036, 7.476, 25.182], [3.363, 2.231, 23.369], [9.993, 7.573, 21.378], [8.613, 9.23, 23.37], [3.532, 0.444, 19.659], [3.037, 3.979, 25.184], [0.74, 7.038, 15.858], [9.727, 0.48, 23.657], [4.78, 0.413, 21.413], [8.752, 3.786, 19.655], [2.118, 9.366, 19.128], [4.477, 0.48, 23.657], [5.845, 0.484, 25.131], [0.642, 5.734, 23.176], [8.614, 2.231, 23.368], [5.845, 7.483, 25.133], [6.048, 9.144, 21.041], [0.642, 9.233, 23.174], [4.758, 7.527, 21.561], [6.32, 9.618, 16.44], [7.142, 5.729, 24.76], [5.892, 9.233, 23.175], [7.306, 0.454, 21.603], [9.874, 2.018, 19.755], [8.287, 3.979, 25.182], [6.052, 2.294, 21.094], [7.138, 5.809, 16.646], [3.514, 5.355, 16.642], [0.606, 9.359, 17.059], [2.09, 2.284, 19.27], [2.81, 3.529, 13.776], [5.326, 5.744, 17.083], [7.78, 8.887, 15.244], [0.851, 10.235, 12.468], [3.311, 7.54, 19.416], [9.128, 7.93, 14.169], [4.476, 5.759, 19.659], [7.21, 7.305, 20.796], [2.082, 0.317, 13.927], [9.184, 9.439, 16.385], [9.112, 5.038, 13.713], [3.194, 6.862, 11.912], [2.972, 6.994, 17.479], [7.719, 4.38, 18.053], [3.711, 5.001, 14.806], [5.756, 0.836, 16.692], [3.583, 3.754, 17.699], [1.652, 4.647, 16.521], [4.444, 2.641, 12.443], [5.726, 0.808, 13.221], [1.578, 2.6, 17.24], [10.223, 3.577, 17.747], [7.106, 9.985, 13.897], [7.77, 7.083, 17.963], [4.646, 9.136, 19.549], [9.646, 5.678, 19.545], [10.201, 6.466, 14.393], [7.455, 2.001, 19.646], [0.774, 6.675, 12.803], [10.581, 7.656, 18.285], [8.589, 0.508, 20.204], [7.395, 1.649, 17.078], [7.138, 1.921, 12.277], [7.119, 4.214, 15.573], [1.632, 9.625, 15.395]]}, "run_times": ["melt and quench of 2 cells with the learned potential PET-MAD, 64 runs (183 atoms): 2,191 to 5,471 s each on 4 vCPUs (AMD EPYC, Intel Xeon).", "r²SCAN relaxation, 128 runs (183 atoms): 156 to 1,100 s each on 16 vCPUs (AMD EPYC, Intel Xeon).", "HSE06 single point, 4 runs (183 atoms): 549 to 808 s each on 16 vCPUs (AMD EPYC)."]}